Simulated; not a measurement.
{"formula": "Na2Mn2RhO6", "space_group": "C2/m", "property": "magnetic ground state among collinear orders", "method": {"name": "r²SCAN+U (U = 1.7 eV on Mn)", "program": "dft", "known_error": "On oxides and halides with a U in our tests, it told rightly whether a magnet has a net moment or is an antiferromagnet in 158 of 184, missed measured ordered moments by 0.3 μB on average, and gave an order to 10 of 11 that really have none. Its competing phases and elements may have used any of our builds. Put on one zero, their energies agreed within 0.13 meV per atom in nine of ten, but about one magnetic run in fifty ended in another state."}, "notes": ["The moments are spins alone, and a site's is that within a sphere whose radius is about 0.4 of its atom's shortest bond.", "A label such as O2 counts that element's sites, in the structure's order.", "The polarisation is averaged over about 0.1 eV."], "caution": "Some of these results are doubtful; see the notes after them.", "values": {"magnetic_order": "ferromagnetic", "kind_of_order_is_decided_in_this_method": false, "net_moment_μB_per_formula_unit": 7.0, "magnetisation_T": 0.65, "site_moments_μB": {"Mn": 3.17, "Rh": -0.08, "O2": -0.04}, "spin_polarisation_at_fermi_level_percent": 100, "whole_band_gap_of_the_insulating_spin_eV": 2.58, "list_of_orders": [{"order": "parallel spins", "energy_meV_per_magnetic_atom": 0}, {"order": "spins opposed in none of the Mn–Mn pairs at 2.90 Å, none at 3.03 Å, all at 5.68 Å and all at 6.38 Å", "energy_meV_per_magnetic_atom": 1.5}, {"order": "spins opposed in all of the Mn–Mn pairs at 2.90 Å, none at 3.03 Å, none at 5.68 Å and all at 6.38 Å", "energy_meV_per_magnetic_atom": 7.6}, {"order": "spins opposed in all of the Mn–Mn pairs at 2.90 Å, none at 3.03 Å, all at 5.68 Å and none at 6.38 Å", "energy_meV_per_magnetic_atom": 9.3}]}, "structure": {"cell": {"a": 5.27, "b": 8.793, "c": 5.684, "beta": 108.16}, "sites": [["Na", "4g", 0, 0.1662, 0], ["Mn", "4h", 0, 0.3353, 0.5], ["Rh", "2c", 0, 0, 0.5], ["O", "4i", 0.2766, 0, 0.313], ["O", "8j", 0.2204, 0.1767, 0.6924]], "relaxed_in": "r²SCAN+U (U = 1.7 eV on Mn)", "starting_structure": "a calculated one from the Alexandria database"}, "ground_state": {"method": "r²SCAN+U", "program": "dft", "energy_above_hull_meV_per_atom": 27}, "notes_on_the_results": {"notes": ["By their coarse meshes of k-points, the list's energies can be several meV off.", "The magnetic order is undecided, since the lowest states are too close to rank with confidence. One of them has opposed spins and no net moment, and the values are for another.", "This is the lowest state found from 12 collinear starts. The list's distances and energies, per Mn, are from rougher runs with fewer k-points, on the structure relaxed from parallel spins. With the full k-points, and relaxed only where that promised a gain, the best other state lies 1.7 meV per Mn higher. The list leaves out further states, from +20 up.", "The electrons with a U may settle in several states, and this is the lowest that a search found in this cell.", "It is a half-metal, with its gap in the minority spin.", "The crystal comes out as a metal with its U, which suits insulators: a U favours moments, and an order of charges or orbitals that would open a gap can be missed."]}}